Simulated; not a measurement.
{"what": "Modifying a surface, as before an etch: added I, on bare Al(111)", "coverage": "4 I atoms in the cell, which is 4.8 per nm², or 1/3 for each (1×1) cell of the unreconstructed face", "series": "The coverage changes, through 1, 3, 4, 6 and 9 in the cell.", "method": "Plane-wave PAW DFT in our DFT code, with a smooth cutoff centred on 570 eV, a shifted 4×4 mesh, a dipole correction, and Gaussian smearing of 0.2 eV, extrapolated to zero. Slabs and gases were relaxed in r²SCAN+rVV10. RPBE and rev-vdW-DF2 are single points on the r²SCAN+rVV10 structures and lattice, and of those only rev-vdW-DF2 has dispersion. The cell keeps the untreated lattice, so a modified layer can be strained. Energies have no zero-point, thermal or spin–orbit terms, and none is a barrier. Each slab's energy had a search for lower electronic states, spin-polarised ones included. Each gas is the lowest of a few shapes, in each functional's own lowest spin, which needn't be the measured ground state.", "starting_surface": "Al₆₀, over 82.7 Å². The slab was cut from the bulk crystal, with 5 atomic layers. The lowest 2 are held at the bulk's places.", "search": "Basin hopping with short anneals, on the learned potentials PET-MAD-XS and PET-MAD-S (1.6), which have no spin, tried 8,883 structures, with the added atoms on the surface, in its bonds and beneath it. The lowest structures with other added elements were also tried here, first on a learned potential. The surface's own atoms could move, but none was added or lost. A structure didn't count if a molecule had come off, if two like added atoms had bonded, if one lay among the held atoms, or if it stood over 6 Å above the starting top. DFT calculated 16 of them and relaxed 8, with PET-MAD-S choosing the optimiser's steps. DFT ranked them without spin, apart from the few that had a search for lower states. The lowest in this cell needn't be the real surface's form, nor one that it can reach.", "known_errors": "This kind's check against measurements passed for structures, and missed for energies and levels. In r²SCAN+rVV10, 25 bond lengths of adatoms on metals, Si and Ge were off by a mean 1.3% (0.03 Å), and the commonest site was right in all 30 layers, though for I on Ni(100) the lowest structure was a rebuilt one, and not the measured overlayer. It overbound H, O, Cl and I on metals by a mean 12% of the bond to the free atom (0.41 eV in 14 cases, against a mark of 8%), and by 28% in the four with a halogen. On those 14, rev-vdW-DF2 erred by 12% and RPBE by 5%. They take the lowest calculated coverage, which can be below the measured one. In r²SCAN+rVV10, eight changes of a work function, ionisation energy or electron affinity were off by a mean 38% (0.51 eV, against a mark of 25%), and 11 of 12 measured signs were right. The largest error was 87% (2.6 eV), for O on diamond, where the search found a rebuilt layer that the real surface needn't have. Against nine measured enthalpies of reactions among main-group gases, the bare electronic energies were off by a mean 2% (0.16 eV) in r²SCAN+rVV10, 8% in RPBE, 5% in rev-vdW-DF2 and 2% in HSE06. Against four of tungsten's fluorides, which also lack spin–orbit coupling, r²SCAN+rVV10 overbound by a mean 7% (0.9 eV). Removal energies haven't been checked against measurements, and aren't etch rates. They can jump by several eV between coverages, with how well the hole heals. Of about 1,600 whose remaining atoms another calculation also reached, a fifth were over 10% lower with the rest in its lowest known form. RPBE's removal energies can be far below the others'. In one test each on Si, TiN and HfO₂, relaxing the slabs in RPBE at its own volume raised them by 1, 5 and 19% (up to 0.65 eV), which closed under a fifth of that difference. A second search, twice as hard and from another seed, ended over 0.05 eV a cell above or below the first in 3 of 78 plain overlayers, and in 33 of 76 rebuilt layers. Those 33 differed by a median 3% of the mean reaction energy (0.04 eV), and four by over 10%. On the same structures and one k-point, VASP differed from our DFT code by a mean 0.7% in both 173 reaction energies (0.01 eV) and 100 removal energies (0.03 eV).", "lowest_structure_in_r²SCAN+rVV10": "The added atoms lie on the surface, and break none of its back bonds.", "reaction_energies_eV (negative is downhill)": [{"reaction": "1/2 I₂(g) → I(surface)", "mean_from_the_starting_surface": {"r²SCAN+rVV10": -1.46, "RPBE": -0.97, "rev-vdW-DF2": -1.39}, "methods_on_its_sign": "they agree", "mean_from_3_to_4_in_the_cell": {"r²SCAN+rVV10": -1.42, "RPBE": -0.82, "rev-vdW-DF2": -1.36}}, {"reaction": "I(g) → I(surface)", "mean_from_the_starting_surface": {"r²SCAN+rVV10": -2.51, "RPBE": -1.96, "rev-vdW-DF2": -2.51}, "methods_on_its_sign": "they agree"}, {"reaction": "HI(g) → I(surface) + 1/2 H₂(g)", "mean_from_the_starting_surface": {"r²SCAN+rVV10": -1.41, "RPBE": -0.93, "rev-vdW-DF2": -1.38}, "methods_on_its_sign": "they agree"}], "taking_off_an_atom": {"about": "The energy to take one atom of the surface into the gas, alone or with ligands from within 5 Å. PET-MAD-S ranked up to 12 unlike atoms that have enough within that reach, mostly with only their own and the nearest others, and DFT relaxed what the easiest of those left behind. That had no further search, so each value is an upper bound on its reaction's energy in this cell. A lone atom was taken from a modified site. Bonds and moves are net changes, since a like atom can drop into the hole. Only these products were tried.", "from_this_surface": [{"leaves_as": "AlI(g)", "its_unpaired_electrons_in_r²SCAN+rVV10": 0, "energy_eV": {"r²SCAN+rVV10": 2.66, "RPBE": 1.56, "rev-vdW-DF2": 2.15}, "methods_on_the_sign": "they agree", "bonds_cut": {"Al–Al": 9, "Al–I": 2}, "net_bonds_gained_by_the_rest": {"Al–I": 1}, "its_ligands": "It had 1 of its 1 ligand already.", "atoms_tried": 4, "largest_move_of_the_rest_Å": 1.51, "with_the_rest_in_its_lowest_known_form": {"about": "Another calculation reached a lower structure of the remaining atoms, by taking AlI₃ off the surface with added I (6 in the cell). Getting there from this one may take several hops, which weren't calculated.", "energy_eV": {"r²SCAN+rVV10": 2.49, "RPBE": 1.49, "rev-vdW-DF2": 2.06}}}, {"leaves_as": "AlI₃(g)", "its_unpaired_electrons_in_r²SCAN+rVV10": 0, "energy_eV": {"r²SCAN+rVV10": 2.03, "RPBE": 0.56, "rev-vdW-DF2": 1.88}, "methods_on_the_sign": "they agree", "bonds_cut": {"Al–Al": 6, "Al–I": 6}, "its_ligands": "It had 1 of its 3 ligands, and took 2 from other atoms.", "atoms_tried": 4, "largest_move_of_the_rest_Å": 0.08, "with_the_rest_in_its_lowest_known_form": {"about": "Another calculation reached a lower structure of the remaining atoms, by taking Al off the surface with added I (1 in the cell). Getting there from this one may take several hops, which weren't calculated.", "energy_eV": {"r²SCAN+rVV10": 1.78, "RPBE": 0.43, "rev-vdW-DF2": 1.71}}}], "from_the_starting_surface": [{"leaves_as": "Al(g)", "its_unpaired_electrons_in_r²SCAN+rVV10": 1, "energy_eV": {"r²SCAN+rVV10": 4.39, "RPBE": 3.73, "rev-vdW-DF2": 3.83}, "methods_on_the_sign": "they agree", "bonds_cut": {"Al–Al": 9}, "atoms_tried": 1, "largest_move_of_the_rest_Å": 0.04}]}, "the_modified_layer": {"about": "All in r²SCAN+rVV10, as means over each group. For the surface's own atoms, two numbers are the values before and after the modification. Bonds are judged by distance. A back bond joins two of the starting surface's atoms, other than H and terminal groups, and counts as broken once it's 25% longer or another atom has gone into it. ICOHP (more negative for a stronger covalent bond, and not a bond energy) and the bond order ICOBI come from our DFT code's own, still provisional projection, and compare only between bonds of the same elements. Bader's charges are left out where their basins are in doubt. Löwdin's depend on the projection, and show only trends.", "added_atoms": [{"atoms": "2 I, bonded to 1 Al", "height_over_those_Å": 2.6, "Bader_charge_e": -0.68, "Löwdin_charge_e": -0.14, "I–Al": {"length_Å": 2.606, "ICOHP_eV": -4.62, "ICOBI": 0.74}}, {"atoms": "2 I, bonded to 3 Al, in an fcc hollow", "height_over_those_Å": 2.42, "Bader_charge_e": -0.66, "Löwdin_charge_e": 0.06, "I–Al": {"length_Å": 2.945, "range_Å": [2.92, 3.0], "ICOHP_eV": -1.96, "ICOBI": 0.35}}], "lowest_and_highest_added_atom_over_the_starting_top_Å": [2.37, 2.83], "mean_distance_to_the_nearest_like_added_atom_Å": {"I": 4.35}, "the_surface's_atoms": [{"atoms": "8 Al, bonded to 1 I of the added atoms", "rise_Å": 0.02, "Bader_charge_e": [0.01, 0.32], "change_of_Löwdin_charge_e": 0.03, "back_bonds_an_atom": {"before": 9.0, "kept": 9.0}, "kept_back_bonds": {"to": "Al", "length_Å": [2.833, 2.853], "ICOHP_eV": [-1.97, -1.83], "ICOBI": [0.305, 0.268]}}], "broken_back_bonds_in_the_cell": 0}, "levels_eV": {"work_function_before_and_after": {"r²SCAN+rVV10": [4.19, 4.99], "RPBE": [4.02, 4.79], "rev-vdW-DF2": [4.24, 5.06]}, "its_change": {"r²SCAN+rVV10": 0.8, "RPBE": 0.77, "rev-vdW-DF2": 0.82}}, "other_structures": {"others_that_r²SCAN+rVV10_relaxed_to_within_0.01_to_0.2_eV_a_cell": 4, "some_with_other_sites_or_bonds (which needn't be the next lowest)": [{"r²SCAN+rVV10_energy_above_this_one_eV_a_cell": 0.01, "added_atoms": "3 I bonded to 2 Al; 1 I bonded to 3 Al, in an fcc hollow. Broken bonds of the surface's own: 0."}, {"r²SCAN+rVV10_energy_above_this_one_eV_a_cell": 0.11, "added_atoms": "3 I bonded to 2 Al; 1 I bonded to 1 Al. Broken bonds of the surface's own: 8."}]}, "structure": {"about": "Relaxed in r²SCAN+rVV10, in Cartesian Å, and without its 36 deepest atoms.", "cell": [[9.77, 0.0, 0.0], [-4.885, 8.461, 0.0], [0.0, 0.0, 29.0]], "added": ["I 1.70 2.64 14.12", "I -0.75 6.87 14.12", "I 4.80 5.66 13.66", "I 7.23 1.42 13.66"], "others": ["Al 1.61 2.84 11.53", "Al -0.83 7.07 11.52", "Al 1.59 8.42 11.25", "Al 4.04 4.19 11.25", "Al -0.77 1.42 11.24", "Al -3.21 5.65 11.24", "Al 6.49 2.86 11.24", "Al 4.05 7.09 11.24", "Al -0.81 4.23 11.19", "Al 1.63 0.00 11.19", "Al 1.62 5.64 11.19", "Al 4.06 1.41 11.19", "Al 5.70 1.42 8.92", "Al 3.26 5.65 8.92", "Al -1.62 5.65 8.92", "Al 0.83 1.42 8.92", "Al 5.68 7.05 8.92", "Al 8.13 2.82 8.92", "Al 0.79 7.04 8.91", "Al 3.23 2.81 8.91", "Al 5.68 4.25 8.91", "Al 8.12 0.02 8.91", "Al -1.62 8.43 8.90", "Al 0.82 4.20 8.90"]}, "run_times": ["r²SCAN+rVV10 relaxation of the starting surface in our DFT code, with other functionals' single points (60 atoms): 284 s on 16 vCPUs (AMD EPYC).", "r²SCAN+rVV10 relaxations of a gas in our DFT code, with other functionals' single points, 7 runs (1 to 4 atoms): 29 to 1,029 s each on 8 vCPUs (AMD EPYC, Intel Xeon).", "relaxations with the treatment undone, on the learned potential PET-MAD-S (1.6): 22 s on 32 vCPUs (AMD EPYC 9755).", "r²SCAN+rVV10 relaxations of the surfaces that products leave behind, in our DFT code, with other functionals' single points, 2 runs (59 to 62 atoms): 225 to 1,790 s each on 32 vCPUs (Intel Xeon).", "basin hopping on the learned potentials PET-MAD-XS and PET-MAD-S (1.6), 2 runs (64 atoms): 557 to 782 s each on 16 vCPUs (AMD EPYC).", "r²SCAN+rVV10 relaxations of a coverage's candidates in our DFT code, with other functionals' single points (64 atoms): 2,246 s on 32 vCPUs (AMD EPYC 9755).", "relaxations with a learned potential, and not DFT (64 atoms): 1 s on one shared H100."]}